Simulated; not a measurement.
{"formula": "La4CrOSe6", "space_group": "Pmn2_1", "property": "refractive index and optical absorption", "method": {"name": "r²SCAN by independent particles, moved to HSE06's gap, without excitons, local fields, phonons or spin–orbit coupling", "program": "dft", "known_error": "We have no test on magnets, and in our tests on 54 other crystals with direct gaps over 1.2 eV, it missed the refractive index measured below the gap by 3% on average."}, "notes": ["HSE06 can hold up moments and open a false gap in a compound that is really a metal, as many with one d electron or a mixed valence are.", "The onsets share the error of HSE06's gap. In our tests on 44 magnetic insulators of 3d metals, HSE06 missed the measured gap, mostly an edge of absorption, by 0.7 eV on average, and was usually too wide.", "Coordinates of k are in the reciprocal axes of the conventional cell.", "The remaining notes are on the crystal's structure and ground state.", "r²SCAN can choose the wrong magnetic order, or give one to a crystal that really has none.", "r²SCAN puts the magnetic metals Cr, Fe and Co too low in energy beside many of their compounds, so this crystal's energy above the hull may be too high."], "caution": "Some of these results are doubtful; see the notes after them.", "structure": {"cell": {"a": 9.788, "b": 16.989, "c": 7.098}, "sites": [["La", "2a", 0, 0.0502, 0], ["La", "2a", 0, 0.4495, 0.4634], ["La", "2a", 0, 0.5866, 0.9187], ["La", "2a", 0, 0.921, 0.4522], ["La", "4b", 0.1994, 0.8485, 0.9951], ["La", "4b", 0.2033, 0.6485, 0.4712], ["Cr", "2a", 0, 0.2472, 0.1423], ["Cr", "2a", 0, 0.2482, 0.6432], ["O", "2a", 0, 0.5837, 0.5856], ["O", "2a", 0, 0.9167, 0.115], ["Se", "2a", 0, 0.1253, 0.4111], ["Se", "2a", 0, 0.3727, 0.8497], ["Se", "2a", 0, 0.7198, 0.1937], ["Se", "2a", 0, 0.7809, 0.7022], ["Se", "4b", 0.1815, 0.3101, 0.3654], ["Se", "4b", 0.1825, 0.1893, 0.8953], ["Se", "4b", 0.2037, 0.5147, 0.1763], ["Se", "4b", 0.2086, 0.985, 0.7184]], "relaxed_in": "r²SCAN", "starting_structure": "a guess, made by putting other elements into a known structure and scaling its cell"}, "values": {"refractive_index_at_long_wavelengths": 2.62, "electronic_permittivity": 6.88, "refractive_index_at_589_nm": 2.72, "refractive_index_at_589_nm_by_polarisation": {"along a": 2.72, "along b": 2.67, "along c": 2.77}, "birefringence_at_long_wavelengths": 0.046, "birefringence_at_589_nm": 0.103, "abbe_number": null, "onset_of_direct_absorption_at_1_per_μm_eV": 1.86, "onset_above_band_gap_eV": 0.18, "onset_of_direct_absorption_at_10_per_μm_eV": 3.04, "direct_absorption_at_589_nm_per_μm": 0.033, "efficiency_of_an_ideal_solar_cell_0.5_μm_thick_by_direct_absorption_percent": 11.3}, "ground_state": {"method": "r²SCAN", "program": "dft", "energy_above_hull_meV_per_atom": 25, "magnetic_order": "antiferromagnetic"}, "notes_on_the_results": {"notes": ["Every transition is moved up by 1.27 eV, which makes the least direct gap 1.78 eV, as in HSE06. The band gap in HSE06 is 1.68 eV, and without phonons nothing is absorbed between the two.", "The transition across r²SCAN's least direct gap, at the zone-boundary point k = (0.5, 0.5, 0), is forbidden or nearly so: its Kane energy 2|p|²/m is under 0.01 eV. The first transition at that point whose mean Kane energy is 1 eV or more lies 2.44 eV higher.", "The polarisations' onsets lie close together: their spread, from where one reaches 1 per μm to where all do, is 0.05 eV.", "Up to 9 eV, the mean ε₂, smoothed by 0.1 eV, has peaks of 0.73 at 1.9 eV, 2.2 at 3.4 eV and 11 at 5.5 eV.", "Light of 589 nm lies above the direct gap, so the index there is the real part of a complex one, which we haven't tested and which can change fast with the wavelength. The mean index rises by 0.0247 from 656 to 486 nm, for an Abbe number of 70.0, which doesn't count, since the crystal absorbs at or near those wavelengths.", "Sunlight (AM1.5G) offers 23.1 mA/cm² above the band gap of 1.68 eV, of which a film 500 nm thick on a mirror, with no reflection at its front, absorbs 9.0 by direct transitions. With only the radiative loss of a perfect absorber with that gap, a film's efficiency would be 11.3%. That is as uncertain as the absorption near the edge.", "The shift exceeds the gap that it corrects, so the strength of the absorption near the edge is uncertain. Where that absorption is strong, the index is uncertain too, even at long wavelengths. In a magnet one shift for all transitions is crude, and those within an ion's own shell, which colour many such crystals, are missing. r²SCAN misplaces the f levels of La, so the transitions from or to them are unreliable.", "The remaining notes are on the crystal's structure and ground state.", "The crystal's relaxation began in space group P6_3mc with 24 atoms in the primitive cell, and didn't keep that symmetry.", "Against the structure on which the magnetic orders were first compared, the lowest one's relaxation shifts atoms by up to 0.22 Å.", "Without a U, the gap in r²SCAN of a compound with moments on an open d shell can be several times too narrow."]}, "run_times": {"this_property": ["HSE06 single point with band energies (48 atoms, 4 k-points, bands at 3 k-points, spin-polarised): 2.4 min on 32 vCPUs (AMD EPYC).", "r²SCAN single point with independent-particle optics (48 atoms, 36 k-points, 18-point k-mesh for the optics, 746 bands, k·p interpolation between the k-points, spin-polarised): 12 min on 16 vCPUs (AMD EPYC).", "r²SCAN single point with independent-particle optics (48 atoms, 36 k-points, 1 k-point for the optics, 282 empty bands, spin-polarised): 12 min on 16 vCPUs (AMD EPYC).", "Together these used 7.6 vCPU-hours."]}}